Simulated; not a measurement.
{"formula": "Cu2MoS4", "space_group": "P-42m", "property": "point defect", "of": {"defect": "interstitial S"}, "method": {"name": "HSE06 supercell at one k-point, with the atoms held where r²SCAN+rVV10 left them after a search in PBEsol, and corrected for its size", "program": "VASP 6.6.1, with our DFT code for the band gap and the permittivities, and pydefect 0.10.1 for the correction"}, "notes": ["Charges from +2 to −2 were calculated, in a supercell of 56 atoms whose images lie 10.7 Å apart. There, at one mean-value k-point, away from Γ, VASP relaxed 17 defect structures with PBEsol, and then, with r²SCAN+rVV10, the best at each charge that the defect held. A relaxation stops, often at its first step in the second functional, once it is predicted to gain under 4 meV more in the first or 8 meV in the second, and that gain is counted. One that runs out of steps may have up to 50 meV left. The size correction (after Kumagai and Oba) uses a static permittivity of 5.0 to 7.7 by axis.", "Each charge's spin was chosen at a k-point that splits degenerate levels, and in PBEsol unless another came close there, so a higher one may be the true one. Only its likeliest places were calculated, so a lower one may have been missed. Only the nearest neighbours are listed, so longer bonds may be left out.", "The remaining notes are on the crystal's structure and ground state.", "r²SCAN+rVV10 puts Cu's and Ag's filled d levels too high, so such a compound's gap is typically 0.6 to 1.1 eV too narrow, and can close."], "caution": "Some of these results are doubtful; see the notes after them.", "structure": {"cell": {"a": 5.36, "c": 5.166}, "sites": [["Cu", "2e", 0.5, 0, 0], ["Mo", "1a", 0, 0, 0], ["S", "4n", 0.2404, 0.2404, 0.2494]], "relaxed_in": "r²SCAN+rVV10", "starting_structure": "a calculated one from the Alexandria database"}, "values": {"host_band_gap_eV": 1.83, "stable_charges": null, "transition_levels": [{"charges": "+1/0", "above_valence_band_eV": null, "below_conduction_band_eV": null}, {"charges": "0/-1", "above_valence_band_eV": null, "below_conduction_band_eV": null}]}, "ground_state": {"method": "r²SCAN+rVV10", "program": "our DFT code", "energy_above_hull_meV_per_atom": 75, "magnetic_order": "none"}, "notes_on_the_results": {"notes": ["VASP then ran HSE06 on four of the defect's structures and on the perfect cell, with the atoms held. Those are the states that were stable in r²SCAN or might become so, and the hybrid hasn't tested any other charge. The valence-band top is the perfect cell's highest level, moved by r²SCAN's step from its k-point to the true top, and the gap of 1.8 eV is HSE06's by our DFT code.", "The study in r²SCAN has these doubts. At a charge of 0 the search missed a lower structure, that of the next charge, so its energy and levels aren't settled. That charge may be the lowest in mid-gap, so the energy there isn't settled. The hybrid ran only on its structures, so a level beside a charge of 0 isn't settled here either.", "As the Fermi level rises through the gap, the defect's charge seems to go from +1 to 0, then −1. (+1/0) isn't settled, and came out 0.63 eV above the valence-band top and 1.19 eV below the conduction-band bottom. (0/−1) isn't settled, and came out 1.73 eV above the valence-band top and 0.09 eV below the conduction-band bottom.", "Counting from the valence-band top, the study from r²SCAN+rVV10's energies, in the same gap, has (+1/0) at 0.73 eV; (0/−1) at 1.78 eV. Not all of that study's levels are settled.", "At a charge of −1, with one unpaired electron and 72% of the atoms' spin on one Mo, it has 1 S at 2.01 Å and 1 Cu at 2.24 Å, and one S atom has moved 1.0 Å away from it. At a charge of 0, it has 1 S at 2.01 Å and 1 Cu at 2.20 Å, and one S atom has moved 1.0 Å away from it. At a charge of +1, with one unpaired electron and 41% of the atoms' spin on two S, it has 1 S at 2.04 Å, 2 Cu at 2.30 Å and 1 Mo at 2.45 Å, and one S atom has moved 0.9 Å away from it.", "At a charge of +1, HSE06 leaves a force of 0.7 eV/Å, net of any in the perfect cell, on an atom, so that state might gain up to some tenths of an eV by relaxing.", "The remaining notes are on the crystal's structure and ground state.", "Another structure of this formula, one built by analogy with a form of Cu₂WS₄, in space group I-42m, lies 7 meV per atom below the crystal."], "on_the_method": {"known_error": "This sort of defect wasn't checked systematically, but donors' levels deeper than 0.1 eV were 0.3 eV from measured ones on average, and anion vacancies' 0.5 eV."}}, "run_times": {"this_property": ["Our DFT code, r²SCAN single point, 2 runs (7 atoms): 6 s (54 k-points) and 12 s (250 k-points) on 4 vCPUs (AMD EPYC).", "Our DFT code, r²SCAN single point with band energies, 2 runs (7 atoms, 54 k-points): 8 s (bands at 62 k-points) and 10 s (bands at 24 k-points) on 4 vCPUs (AMD EPYC).", "Our DFT code, HSE06 single point with band energies (7 atoms, 108 k-points, bands at 7 k-points): 61 s on 16 vCPUs (AMD EPYC).", "Our DFT code, r²SCAN single point with band energies (7 atoms, 128 k-points, bands at 4 k-points): 7 s on 4 vCPUs (Intel Xeon).", "Our DFT code, r²SCAN DFPT Γ-point phonons, permittivity and Born charges with their ground state (7 atoms, 96 k-points, further k-points of its own for the field's response): 15 s on 16 vCPUs (AMD EPYC).", "pydefect, finite-size charge corrections, 19 runs: 2 to 3 s each on 4 vCPUs (AMD EPYC), summing to 39 s.", "Its runs, timed or not, include those on the perfect crystal, and the semilocal search for the defect's structures."]}}